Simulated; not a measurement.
{"formula": "BaCuSb", "space_group": "P6_3/mmc", "property": "orbital make-up of the electronic states", "method": {"name": "r²SCAN+rVV10, with Löwdin's projections of the states", "program": "our DFT code", "known_error": "In our tests on 61 crystals, our DFT code and VASP agreed within 0.05 eV on a centre and 1 point on a share nine times in ten, but another choice of orbitals often changes a share by 10 to 60% of itself, and typically moves a centre by 0.1 eV, or by 0.3 for an early metal's d and 0.7 for a metal's p."}, "notes": ["Our DFT code projects the states on free atoms' orbitals, made orthogonal by Löwdin's method, and our own script averages over energy, so counts and shares are approximate.", "A shell's centre is the mean energy of the middle 80% of its filled states, over all its element's atoms, and its marks are the means around their 10% and 90% points. Its count includes its share of the bonds, so a formally empty shell has one too.", "Energies are from the Fermi level, and states are counted down to −12 eV, or −17 for Ba 5p, Sb 5s and Sb 5p. A shell may have gaps between its marks, so its centre is a mean and needn't be a level. Weight in a distant band can pull a mark far out, and the centre too.", "Densities of states are of both spins, and are converged to about 5%, except beside narrow peaks and in dips. Those at the Fermi level are averaged over about 0.1 eV, so beside a steep edge they take in its tail.", "The rest of the states lies in shells that aren't named, such as most elements' outer s, or in no orbital, as between the atoms. Most metals' empty p shells aren't projected on, so their neighbours' counts and shares take in part of that weight.", "The empty d shell of Ba is projected on for the shares, and not for the counts.", "The d shell of Ba is wide enough to take in part of the neighbours' states, so its weight at the Fermi level can be too high.", "These states are calculated without spin–orbit coupling, which would split Ba 5p and Sb 5p."], "caution": "The crystal's structure or ground state is in some doubt; see the notes after the results.", "values": {"filled_shells": {"Ba 5p": {"electrons_per_atom": 6.0, "centre_eV": -14.0, "lower_mark_eV": -14.2, "upper_mark_eV": -13.5}, "Cu 3d": {"electrons_per_atom": 9.8, "centre_eV": -3.03, "lower_mark_eV": -3.6, "upper_mark_eV": -2.2}, "Sb 5s": {"electrons_per_atom": 1.7, "centre_eV": -9.47, "lower_mark_eV": -10.1, "upper_mark_eV": -7.0}, "Sb 5p": {"electrons_per_atom": 4.7, "centre_eV": -2.59, "lower_mark_eV": -4.6, "upper_mark_eV": -1.2}}, "states_at_the_fermi_level_per_eV_per_atom": 0.06, "mean_states_per_eV_per_atom_in_ranges_from_the_fermi_level": {"−1.5 to 0 eV": 0.39, "−0.3 to 0 eV": 0.04, "0 to 0.3 eV": 0.15, "0 to 1.5 eV": 0.43}, "shares_at_the_fermi_level_percent": {"Ba 5d": 61, "Sb 5p": 20, "Cu 3d": 6, "the rest": 14}, "states_at_the_fermi_level_per_eV_per_atom_of_its_element": {"Ba 5d": 0.11, "Cu 3d": 0.01, "Sb 5s": 0.0, "Sb 5p": 0.036}}, "structure": {"cell": {"a": 4.571, "c": 9.52}, "sites": [["Ba", "2a", 0, 0, 0], ["Cu", "2c", "1/3", "2/3", 0.25], ["Sb", "2d", "1/3", "2/3", 0.75]], "relaxed_in": "r²SCAN+rVV10", "starting_structure": "a calculated one from the Materials Project"}, "ground_state": {"method": "r²SCAN+rVV10", "program": "our DFT code", "energy_above_hull_meV_per_atom": 0, "magnetic_order": "none"}, "notes_on_the_results": {"notes": ["Within 1.5 eV of the Fermi level the density of states, per eV and atom and averaged over about 0.1 eV, is highest (1.52) at −1.45 eV. It stays above half of that from −2.18 to −1.23 eV. Within 1.5 eV of the Fermi level it is lowest (0.035) at −0.10 eV.", "The remaining notes are on the crystal's structure and ground state.", "The ground state's bands, in r²SCAN+rVV10, touch or overlap only slightly, and that functional can close a real gap."]}, "run_times": {"this_property": ["Our DFT code, r²SCAN+rVV10 single point with density of states, 2 runs (6 atoms, 324 k-points, 2,023-point k-mesh for the density of states): 7 s each on 16 vCPUs (AMD EPYC).", "Of these, the runs added for the analysis of the shells used 1.9 vCPU-minutes.", "Of these, the runs added for the analysis of the Fermi level used 1.9 vCPU-minutes."]}}